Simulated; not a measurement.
{"series": "Loss of CF3 from M(CF3)4 as a radical, in the gas", "what_changes": "the central atom, M", "about": "These values are gathered from the members' own records, and the series may have further members that aren't given here. A pair of members is compared in the methods that have both. The methods disagree on it if two put it in opposite orders, each by more than any stated margin, and it's otherwise too close to tell if one is within that margin. Signs are counted likewise. A percentage is null where the mean size is within the margin. Agreement between methods doesn't show that they're right.", "quantities": [{"quantity": "the reaction's enthalpy at 298 K, in kJ/mol", "methods_and_checks": [{"for": ["V(CF3)4"], "about": "Single points, in Gaussian bases, on PBE0-D3(BJ) structures, with shared vibrational and spin–orbit terms. CCSD(T) is in a triple-zeta basis, with MP2's correction to quadruple zeta. A member may never have been made. The check that follows covers only the members that are marked as within it. On 30 measured transition metals' bond enthalpies (nearly all to F, Cl or methyl, and none of them to Zr or Hf), ωB97M-V is off by a mean of 18 kJ/mol (4.8%), and passes the marks that were set beforehand."}, {"for": ["Si(CF3)4", "Ge(CF3)4", "Sn(CF3)4"], "about": "Single points, in Gaussian bases, on PBE0-D3(BJ) structures, with shared vibrational and spin–orbit terms. CCSD(T) is in a triple-zeta basis, with MP2's correction to quadruple zeta. A member may never have been made. The check that follows covers only the members that are marked as within it. On 36 measured main-group bond enthalpies (nearly all to H, halogens or alkyls, and none of them to Ga or In), ωB97M-V is off by a mean of 10 kJ/mol (3.1%), and passes the marks that were set beforehand."}], "members": [{"member": "V(CF3)4", "note": "It's within the check. Without the double hybrid the functionals' values of the reaction energy still span 53 kJ/mol, and no CCSD(T) decides between them. Its own record has more doubts.", "ωB97M-V": 226.1, "PBE0-D3(BJ)": 188.0, "r²SCAN-D4": 241.5, "ωB97M(2)": 254.9}, {"member": "Si(CF3)4", "note": "It's within the check.", "ωB97M-V": 353.9, "PBE0-D3(BJ)": 320.9, "r²SCAN-D4": 314.5, "ωB97M(2)": 350.1, "CCSD(T)": 345.8}, {"member": "Ge(CF3)4", "note": "It's within the check.", "ωB97M-V": 306.5, "PBE0-D3(BJ)": 286.4, "r²SCAN-D4": 278.7, "ωB97M(2)": 310.8, "CCSD(T)": 310.0}, {"member": "Sn(CF3)4", "note": "It's within the check.", "ωB97M-V": 258.5, "PBE0-D3(BJ)": 238.9, "r²SCAN-D4": 226.9, "ωB97M(2)": 259.4, "CCSD(T)": 257.5}], "agreement": {"margin": 4.0, "all methods": {"on_each_member's_sign": {"agree": 4, "disagree": 0}, "on_each_pair's_order": {"agree": 5, "disagree": 1}}, "PBE0-D3(BJ) against ωB97M-V": {"on_each_member's_sign": {"agree": 4, "disagree": 0}, "on_each_pair's_order": {"agree": 6, "disagree": 0}, "mean_difference": -27.7, "mean_absolute_difference_as_percent_of_the_mean_size": 9.7, "mean_absolute_difference_in_changes_between_members_as_percent_of_their_mean_size": 15.9}, "r²SCAN-D4 against ωB97M-V": {"on_each_member's_sign": {"agree": 4, "disagree": 0}, "on_each_pair's_order": {"agree": 5, "disagree": 1}, "mean_difference": -20.8, "mean_absolute_difference_as_percent_of_the_mean_size": 10.0, "mean_absolute_difference_in_changes_between_members_as_percent_of_their_mean_size": 39.0}, "ωB97M(2) against ωB97M-V": {"on_each_member's_sign": {"agree": 4, "disagree": 0}, "on_each_pair's_order": {"agree": 6, "disagree": 0}, "mean_difference": 7.55, "mean_absolute_difference_as_percent_of_the_mean_size": 3.3, "mean_absolute_difference_in_changes_between_members_as_percent_of_their_mean_size": 23.5}, "CCSD(T) against ωB97M-V": {"on_each_member's_sign": {"agree": 3, "disagree": 0}, "on_each_pair's_order": {"agree": 3, "disagree": 0}, "mean_difference": -1.87, "mean_absolute_difference_as_percent_of_the_mean_size": 1.4, "mean_absolute_difference_in_changes_between_members_as_percent_of_their_mean_size": 12.2}}}, {"quantity": "the length of the bond that breaks, in Å", "methods_and_checks": ["Relaxed in PBE0-D3(BJ), in the DFT code. On 33 measured gas-phase bond lengths, PBE0-D3(BJ) is off by a mean of 0.009 Å (0.5%), and passes the marks that were set beforehand."], "members": [{"member": "V(CF3)4", "PBE0-D3(BJ)": 2.02}, {"member": "Si(CF3)4", "PBE0-D3(BJ)": 1.935}, {"member": "Ge(CF3)4", "PBE0-D3(BJ)": 2.005}, {"member": "Sn(CF3)4", "PBE0-D3(BJ)": 2.209}]}]}